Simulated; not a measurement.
{"film": "amorphous In–Zn oxide (In:Zn = 2:1)", "defect": "an oxygen vacancy", "method": "Plane-wave PAW DFT in VASP 6.6.1, with the potentials In_d, Ga_d_GW, Zn, O and H, at 450 eV, in a periodic amorphous cell of about 72 metal atoms, made self-consistent at the one k-point (¼, ¼, ¼). Each run begins with a rough one in PBEsol, which in a charged cell gives a BRMIX warning, as it starts from neutral atoms. Every run is a single point at a structure that r²SCAN relaxed in our DFT code, in a cell that a learned potential had quenched. A defect's structure is a minimum from a search about one site. It needn't be the lowest there, nor its charge the stable one. The cell has one defect for about 100 O, and a uniform background cancels any charge. Its O are matched to the perfect film's by the least movement, which also names any vacant site, and a distance from the defect is from the nearest of that site and its H. r²SCAN and LAK are meta-GGAs, and HSE06 is a screened hybrid. A quadrupole coupling, as NMR sees it, is C_Q = eQV_zz/h, where V_zz is the largest principal value in size of the electric field gradient at the nucleus, with the atoms at rest and no spin. η is that tensor's asymmetry, from 0 to 1, and near 1 the sign of C_Q means little. Q is 2.85783 for ²H, −25.58 for ¹⁷O, 772 for ¹¹⁵In, 107 for ⁷¹Ga and 122 for ⁶⁷Zn, in mb (Pyykkö, Mol. Phys. 116, 1328, 2018), the last good to 8%. The cores are frozen, so their polarisation is left out. The atoms described are any H, any hydroxyl's O, the nearest metal to any H on metal and, where electrons are trapped, the nearby metal or pair of metals whose spheres gain most s electrons in r²SCAN. Beside an H, those must also match the metals that hold the electrons in our DFT code. If that leaves no O or no metal, the most changed one is added, which is that within 4 Å whose 1s level the defect moves most, up or down. In, Ga and Zn count as bonded to O within 2.65, 2.35 and 2.5 Å, and to H within 2.45, 2.2 and 2.25, and H to O within 1.3.", "film's_making": "The film is modelled by 8 cubic, periodic and stoichiometric cells of 168 atoms, with no surface and no hydrogen of their own. A learned potential cooled each from a melt, at 30 K/ps from 1,900 to 700 K, at no pressure. Most compositions were cooled more slowly, but those like this one then tend to crystallise. r²SCAN relaxed the cells to zero pressure, though a cube keeps a shear stress of about 1 GPa, and aged them: it put a vacancy (neutral, and +2) or a proton at each O, or a hydride beside each metal atom, relaxed, undid that and relaxed again, and kept any form that was over 0.04 eV lower with no O–O or metal–metal bond. A wider search can still find lower ones. A sputtered or ALD film isn't made so, and its structure may differ.", "known_errors": "Against PySCF's r²SCAN with all electrons in 11 small molecules, the gradients at In, Ga and Zn were on average 10 to 12% too small with the usual potentials, and 2 to 4% with semicore ones, which free the next s and p shells. With either they were about 4% too small at O, and 3% too large at H. In four cells of amorphous InGaZnO₄, semicore potentials raised In's by 10%, Ga's by 9% and Zn's by 4%. No value here is corrected for that. In five defects' cells with the usual potentials, a cutoff of 600 eV or four k-points moved an element's in r²SCAN by under 1% on average. No larger cell was tried, and no second code has repeated a film.", "lab_check": "Against seven measured couplings of Zn, Ga and O in crystalline oxides and hydroxides, r²SCAN's median miss was 20%, which misses our bar of 15%, LAK's 20% and HSE06's 18%. r²SCAN's were 20 to 26% too small at three Ga, 43% at the one Zn, and up to 17% too large at three O. With semicore potentials, which we tried afterwards, its median miss was 18%. We found none at In or H, or in a film.", "series": "Quadrupole couplings: oxygen vacancies in amorphous In–Zn oxide (In:Zn = 2:1)", "cell": {"name": "cell 1, site 95", "atoms_with_no_defect": "In48 Zn24 O96", "side_Å": 13.05, "film's_density_g/cm³": 6.48}, "charge": "0", "metals_about_the_vacant_site_in_the_perfect_film": "In3", "atoms_within_4_Å_of_the_defect_or_described_below,_by_their_numbers_in_this_cell,_xyz_in_Å": "the vacant site: 0.00 0.00 0.00; In 25: -1.35 1.04 -0.14; In 41: 1.79 -0.03 0.10; O 77: 1.41 -2.26 0.10; In 18: -0.64 -2.76 -0.16; O 145: 1.72 0.52 2.24; O 106: -1.61 0.01 2.42; O 73: -0.33 -2.04 -2.11; O 163: -1.68 0.99 -2.27; O 99: 2.52 -0.37 -1.96; In 3: 0.13 -0.84 3.17; O 79: -2.56 -2.14 -0.13; O 91: -0.59 -2.72 2.02; O 97: -3.43 0.57 0.43; O 147: -1.59 3.19 -0.29; In 2: 1.90 -2.49 -2.00; In 24: -3.17 -1.28 1.65; In 6: -1.48 -0.91 -3.39; O 146: 1.48 3.54 0.50; O 131: 3.60 1.48 -0.19; In 31: 1.47 2.66 2.55; O 152: 3.83 -0.97 0.54", "about_this_form": ["In r²SCAN this form's highest filled level lies 0.3 to 0.7 eV under the conduction edge. "], "nuclei": [{"nucleus": "¹⁷O of atom 97", "is": "the most changed O within 4 Å", "neighbours_(and_how_many_O_each_metal_has)": "In at 2.17 Å (6 O), In at 2.20 Å (3 O), In at 2.23 Å (6 O), In at 2.34 Å (6 O)", "from_the_defect_Å": 3.5, "in_the_perfect_film": "In at 2.09 Å (4 O), In at 2.17 Å (6 O), In at 2.24 Å (6 O), In at 2.31 Å (6 O)", "moved_from_there_Å": 0.15, "in_the_perfect_film_in_r²SCAN": {"C_Q_MHz": 2.88, "η": 0.92}, "C_Q_MHz": {"r²SCAN": -2.61, "LAK": -2.47, "HSE06": -2.76}, "η": {"r²SCAN": 0.78, "LAK": 0.82, "HSE06": 0.74}}, {"nucleus": "¹¹⁵In of atom 25", "is": "a metal with a share of the trapped electrons", "neighbours": "O at 2.16, 2.17 and 2.20 Å; nearest metal In at 3.33 Å", "from_the_defect_Å": 1.71, "in_the_perfect_film": "O at 2.05, 2.06, 2.09 and 2.12 Å; nearest metal In at 3.38 Å", "moved_from_there_Å": 0.35, "s_electrons_gained_in_r²SCAN": 0.1, "in_the_perfect_film_in_r²SCAN": {"C_Q_MHz": 191, "η": 0.76}, "C_Q_MHz": {"r²SCAN": -150, "LAK": -168, "HSE06": -162}, "η": {"r²SCAN": 0.62, "LAK": 0.54, "HSE06": 0.61}}, {"nucleus": "¹¹⁵In of atom 41", "is": "a metal with a share of the trapped electrons", "neighbours": "O at 2.21, 2.21, 2.26, 2.30 and 2.37 Å; nearest metal In at 3.22 Å", "from_the_defect_Å": 1.79, "in_the_perfect_film": "O at 2.11, 2.17, 2.19, 2.21, 2.23 and 2.27 Å; nearest metal In at 3.11 Å", "moved_from_there_Å": 0.32, "s_electrons_gained_in_r²SCAN": 0.08, "in_the_perfect_film_in_r²SCAN": {"C_Q_MHz": 191, "η": 0.58}, "C_Q_MHz": {"r²SCAN": 132, "LAK": 140, "HSE06": 143}, "η": {"r²SCAN": 0.7, "LAK": 0.6, "HSE06": 0.68}}], "other_atoms_within_4_Å": {"columns": "the atom (and its neighbours), its distance from the defect in Å, C_Q in MHz in the perfect film in r²SCAN, the same here in r²SCAN, LAK and HSE06, and η here in r²SCAN", "rows": ["O 77 (In4) 2.67 -1.83 1.51 1.44 1.65 0.93", "In 18 (5 O) 2.84 275 330 327 347 0.48", "O 145 (In4) 2.88 -1.83 -1.10 -1.04 -1.25 0.75", "O 106 (In3) 2.91 3.38 2.54 2.40 2.86 0.63", "O 73 (In3) 2.96 -4.19 -5.51 -5.18 -5.82 0.60", "O 163 (In3Zn) 2.99 -1.42 -1.59 -1.40 -1.67 0.28", "O 99 (In4) 3.21 -1.93 -1.96 1.87 -2.10 0.93", "In 3 (6 O) 3.28 -182 -202 -201 -214 0.13", "O 79 (In3) 3.34 4.59 4.67 4.28 4.98 0.65", "O 91 (In4) 3.44 -1.94 -2.11 -1.98 -2.26 0.20", "O 147 (In3Zn) 3.57 3.14 2.54 2.38 2.71 0.78", "In 2 (6 O, was 5 O) 3.71 -253 -220 -219 -231 0.52", "In 24 (6 O) 3.80 -121 133 132 140 0.78", "In 6 (6 O) 3.81 -327 -300 -300 -319 0.68", "O 146 (In2Zn) 3.87 5.00 4.87 4.54 5.10 0.63", "O 131 (In4) 3.89 -2.33 -3.06 -2.89 -3.22 0.41", "In 31 (5 O) 3.97 232 205 202 216 0.97", "O 152 (In3Zn, was In4Zn) 3.99 1.96 2.49 2.35 2.60 0.54"]}, "run_times": ["r²SCAN ground state, with core levels and field gradients, in VASP, 2 runs (167 to 168 atoms): 677 to 691 s each on 16 vCPUs (AMD EPYC, Intel Xeon).", "LAK ground state, with core levels and field gradients, in VASP (167 atoms): 467 s on 16 vCPUs (AMD EPYC).", "HSE06 ground state, with core levels and field gradients, in VASP (167 atoms): 3,977 s on 16 vCPUs (Intel Xeon)."]}